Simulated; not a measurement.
{"formula": "ScAu2Al4", "space_group": "Pnma", "property": "Bader charges", "method": {"name": "r²SCAN, with Bader's analysis of the density", "program": "our DFT code", "known_error": "In our tests on over 100 crystals, our DFT code's and VASP's mean charges of an element differed by 0.01 e in the median, and by about 0.3 e at most, in perchlorates, where our DFT code's match a calculation with all the electrons."}, "notes": ["Sites are numbered by element in the order of the structure's list, and are given only where an element's atoms differ by 0.05 e or more.", "A Bader charge is not an oxidation state: in a salt it's usually smaller, and in an alloy it also counts how the atoms share the space.", "Our own script averages the atoms' charges, and gives any maximum of the density on a bond between two like atoms of a non-metal or metalloid to those atoms.", "Electrons between the atoms, as in an electride, count as an atom's unless the density has a maximum there.", "The values leave out spin–orbit coupling."], "values": {"mean_charges_e": {"Sc": 1.49, "Au": -3.69, "Al": 1.47}, "charges_of_unlike_sites_e": {"Al1": 1.85, "Al2": 1.17, "Al3": 1.73, "Al4": 1.13}, "mean_basin_volumes_Å3": {"Sc": 12.2, "Au": 35.7, "Al": 9.7}}, "structure": {"cell": {"a": 16.788, "b": 4.201, "c": 6.948}, "sites": [["Sc", "4c", 0.142, 0.25, 0.023], ["Au", "4c", 0.2169, 0.25, 0.551], ["Au", "4c", 0.4632, 0.25, 0.7493], ["Al", "4c", 0.0648, 0.25, 0.4702], ["Al", "4c", 0.3087, 0.25, 0.2511], ["Al", "4c", 0.3151, 0.25, 0.8403], ["Al", "4c", 0.4647, 0.25, 0.3747]], "relaxed_in": "r²SCAN", "starting_structure": "a calculated one from the Alexandria database"}, "ground_state": {"method": "r²SCAN", "program": "our DFT code", "energy_above_hull_meV_per_atom": 22, "magnetic_order": "none"}, "run_times": {"this_property": ["Our DFT code, r²SCAN single point with Bader charges (28 atoms, 180 k-points): 39 s on 16 vCPUs (Intel Xeon)."]}}